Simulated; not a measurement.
{"formula": "PdInTe4", "space_group": "C2/m", "property": "electric field gradients and quadrupole couplings", "method": {"name": "r²SCAN+rVV10", "program": "dft", "known_error": "In our tests on 74 crystals, 83 quadrupole couplings of various elements lay typically 10% from the measured ones, and within 25% four times in five, though small ones can be far off."}, "notes": ["The gradients are for atoms at rest. Vzz is the tensor's principal value of largest size. A coupling is the size of eQVzz/h, for the isotope's tabulated quadrupole moment Q (Stone, IAEA, INDC(NDS)-0833, 2021). A site's number counts its element's sites in the structure's order.", "Spin–orbit coupling is left out, which can move the gradients at and beside In and Te. In our tests it moved some heavy elements' by next to nothing, and Bi's in Bi₂Se₃ by over half."], "caution": "Some of these results are doubtful; see the notes after them.", "values": {"sites": {"Pd": {"Vzz_1e21_V_per_m2": null}, "In": {"Vzz_1e21_V_per_m2": 5.21, "asymmetry": 0.16, "Vzz_axis": "at 74° to its shortest bond (to Te)", "isotope": "115In", "quadrupole_coupling_size_MHz": 97.3, "highest_NQR_line_MHz": 16.2}, "Te1": {"Vzz_1e21_V_per_m2": 21.0, "asymmetry": 0.48}, "Te2": {"Vzz_1e21_V_per_m2": 10.6, "asymmetry": 0.76}}}, "structure": {"cell": {"a": 12.838, "b": 4.161, "c": 7.293, "beta": 122.68}, "sites": [["Pd", "2a", 0, 0, 0], ["In", "2d", 0, 0.5, 0.5], ["Te", "4i", 0.1415, 0, 0.8241], ["Te", "4i", 0.3649, 0, 0.7277]], "relaxed_in": "r²SCAN+rVV10", "starting_structure": "a calculated one from the Alexandria database"}, "ground_state": {"method": "r²SCAN+rVV10", "program": "dft", "energy_above_hull_meV_per_atom": 76, "magnetic_order": "none"}, "notes_on_the_results": {"notes": ["In 10²¹ V/m², Vzz comes out as −0.59 (asymmetry 0.88) at Pd. That isn't given as a value, since it changes much with the k-points.", "By Löwdin's projections, In's p orbital along the axis of Vzz holds 0.60 electrons, and the two across it 0.64 each on average. These counts move charge from anions to cations, so they compare only between sites with like neighbours, and to about 0.03 electron. In our tests an imbalance of under 0.2 electron followed the gradient poorly.", "At Te1 and Te2, a coarser mesh of k-points may change the gradient by up to a quarter, or by 0.04 × 10²¹ V/m² where it is small.", "Where the asymmetry is near 1, Vzz's sign and axis say little."]}, "run_times": {"this_property": ["r²SCAN+rVV10 single point with electric field gradients, 2 runs (6 atoms): 14 s (2,400 k-points) and 16 s (1,215 k-points) on 16 vCPUs.", "r²SCAN+rVV10 single point (6 atoms, 540 k-points): 9 s on 16 vCPUs (AMD EPYC).", "Together these used 10 vCPU-minutes."]}}